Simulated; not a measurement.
{"series": "The ions of BMeₙ(OiPr), in the gas", "what_changes": "the number of Me ligands, n", "about": "These values are gathered from the members' own records, and the series may have further members that aren't given here. A pair of members is compared in the methods that have both. The methods disagree on it if two put it in opposite orders, each by more than any stated margin, and it's otherwise too close to tell if one is within that margin. Signs are counted likewise. A percentage is null where the mean size is within the margin. Agreement between methods doesn't show that they're right.", "quantities": [{"quantity": "the vertical ionisation energy, in eV", "methods_and_checks": ["Single points in PySCF, in a triple-zeta basis with diffuse functions (quadruple zeta for CCSD(T)), on ωB97X-D3(BJ) structures, with a shared spin–orbit shift and, unless the value is vertical, zero-point energy. A member may never have been made. The check that follows covers only the members that are marked as within it. On 58 measured vertical ionisation energies of main-group molecules (all closed-shell, and mostly halides, hydrides and organics), ωB97M-V is off by a mean of 0.14 eV (1.3%), which passes the limit of 3% that was set beforehand, as do its trends."], "members": [{"member": "B(OiPr)", "ωB97M-V": 9.02, "PBE0-D3(BJ)": 8.74, "r²SCAN-D4": 8.59, "B2GP-PLYP-D3(BJ)": 8.78, "CCSD(T)": 8.99}, {"member": "BMe(OiPr)", "ωB97M-V": 7.03, "PBE0-D3(BJ)": 7.25, "r²SCAN-D4": 7.28, "B2GP-PLYP-D3(BJ)": 7.12, "CCSD(T)": 7.14}, {"member": "BMe2(OiPr)", "ωB97M-V": 10.16, "PBE0-D3(BJ)": 9.87, "r²SCAN-D4": 9.61, "B2GP-PLYP-D3(BJ)": 10.12, "CCSD(T)": 10.34}], "agreement": {"margin": 0.05, "all methods": {"on_each_member's_sign": {"agree": 3, "disagree": 0}, "on_each_pair's_order": {"agree": 3, "disagree": 0}}, "PBE0-D3(BJ) against ωB97M-V": {"on_each_member's_sign": {"agree": 3, "disagree": 0}, "on_each_pair's_order": {"agree": 3, "disagree": 0}, "mean_difference": -0.117, "mean_absolute_difference_as_percent_of_the_mean_size": 3.0, "mean_absolute_difference_in_changes_between_members_as_percent_of_their_mean_size": 16.3}, "r²SCAN-D4 against ωB97M-V": {"on_each_member's_sign": {"agree": 3, "disagree": 0}, "on_each_pair's_order": {"agree": 3, "disagree": 0}, "mean_difference": -0.243, "mean_absolute_difference_as_percent_of_the_mean_size": 4.7, "mean_absolute_difference_in_changes_between_members_as_percent_of_their_mean_size": 25.6}, "B2GP-PLYP-D3(BJ) against ωB97M-V": {"on_each_member's_sign": {"agree": 3, "disagree": 0}, "on_each_pair's_order": {"agree": 3, "disagree": 0}, "mean_difference": -0.0633, "mean_absolute_difference_as_percent_of_the_mean_size": 1.4, "mean_absolute_difference_in_changes_between_members_as_percent_of_their_mean_size": 10.5}, "CCSD(T) against ωB97M-V": {"on_each_member's_sign": {"agree": 3, "disagree": 0}, "on_each_pair's_order": {"agree": 3, "disagree": 0}, "mean_difference": 0.0867, "mean_absolute_difference_as_percent_of_the_mean_size": 1.2, "mean_absolute_difference_in_changes_between_members_as_percent_of_their_mean_size": 6.7}}}, {"quantity": "the adiabatic ionisation energy, in eV", "methods_and_checks": ["Single points in PySCF, in a triple-zeta basis with diffuse functions (quadruple zeta for CCSD(T)), on ωB97X-D3(BJ) structures, with a shared spin–orbit shift and, unless the value is vertical, zero-point energy. A member may never have been made. Each ion has the lowest form that any start reached. Other isomers weren't searched for, and may lie lower. The check that follows covers only the members that are marked as within it. On 34 measured adiabatic ionisation energies of main-group molecules (mostly small hydrides, halides and alkyls, and none of Ga, In, Sn or Zn), ωB97M-V is off by a mean of 0.16 eV (1.6%), which passes the limit of 3% that was set beforehand, as do its trends."], "members": [{"member": "B(OiPr)", "ωB97M-V": 8.64, "PBE0-D3(BJ)": 8.4, "r²SCAN-D4": 8.24, "B2GP-PLYP-D3(BJ)": 8.41, "CCSD(T)": 8.64}, {"member": "BMe(OiPr)", "ωB97M-V": 5.29, "PBE0-D3(BJ)": 5.51, "r²SCAN-D4": 5.56, "B2GP-PLYP-D3(BJ)": 5.37, "CCSD(T)": 5.47}, {"member": "BMe2(OiPr)", "ωB97M-V": 9.36, "PBE0-D3(BJ)": 9.17, "r²SCAN-D4": 8.99, "B2GP-PLYP-D3(BJ)": 9.32, "CCSD(T)": 9.49}], "agreement": {"margin": 0.05, "all methods": {"on_each_member's_sign": {"agree": 3, "disagree": 0}, "on_each_pair's_order": {"agree": 3, "disagree": 0}}, "PBE0-D3(BJ) against ωB97M-V": {"on_each_member's_sign": {"agree": 3, "disagree": 0}, "on_each_pair's_order": {"agree": 3, "disagree": 0}, "mean_difference": -0.07, "mean_absolute_difference_as_percent_of_the_mean_size": 2.8, "mean_absolute_difference_in_changes_between_members_as_percent_of_their_mean_size": 11.3}, "r²SCAN-D4 against ωB97M-V": {"on_each_member's_sign": {"agree": 3, "disagree": 0}, "on_each_pair's_order": {"agree": 3, "disagree": 0}, "mean_difference": -0.167, "mean_absolute_difference_as_percent_of_the_mean_size": 4.5, "mean_absolute_difference_in_changes_between_members_as_percent_of_their_mean_size": 16.5}, "B2GP-PLYP-D3(BJ) against ωB97M-V": {"on_each_member's_sign": {"agree": 3, "disagree": 0}, "on_each_pair's_order": {"agree": 3, "disagree": 0}, "mean_difference": -0.0633, "mean_absolute_difference_as_percent_of_the_mean_size": 1.5, "mean_absolute_difference_in_changes_between_members_as_percent_of_their_mean_size": 7.6}, "CCSD(T) against ωB97M-V": {"on_each_member's_sign": {"agree": 3, "disagree": 0}, "on_each_pair's_order": {"agree": 3, "disagree": 0}, "mean_difference": 0.103, "mean_absolute_difference_as_percent_of_the_mean_size": 1.3, "mean_absolute_difference_in_changes_between_members_as_percent_of_their_mean_size": 4.4}}}, {"quantity": "the peak of the total cross section for ionisation by electrons, in Å²", "methods_and_checks": ["The binary-encounter-Bethe (BEB) model, on PySCF's Hartree–Fock orbitals with its threshold moved to DFT's ionisation energy, or on G₀W₀'s levels from ωB97X-D3(BJ). Both have core potentials beyond Ne. On 13 measured peak cross sections of main-group molecules (etchants, CO2 and halides of Si, Ga, Ge and Sn), BEB on Hartree–Fock's levels is off by a mean of 1.54 Å² (20.6%), and it misses the limits that were set beforehand (20% in values, 50% in their differences, and 85% of those with the right sign). On those 13, BEB on G₀W₀'s levels is off by 22.7%, and misses the limits too. On 7 more (alcohols, oxides of nitrogen and C2H2), which are too few to judge, the two are off by 12.5% and 20.6%, or 16.1% and 19.5% with a rough value for SiMe4."], "members": [{"member": "B(OiPr)", "BEB on Hartree–Fock's levels": 10.6, "BEB on G₀W₀'s levels": 11.6}, {"member": "BMe(OiPr)", "BEB on Hartree–Fock's levels": 14.0, "BEB on G₀W₀'s levels": 15.5}, {"member": "BMe2(OiPr)", "BEB on Hartree–Fock's levels": 16.7, "BEB on G₀W₀'s levels": 18.6}], "agreement": {"BEB on G₀W₀'s levels against BEB on Hartree–Fock's levels": {"on_each_member's_sign": {"agree": 3, "disagree": 0}, "on_each_pair's_order": {"agree": 3, "disagree": 0}, "mean_difference": 1.47, "mean_absolute_difference_as_percent_of_the_mean_size": 10.7, "mean_absolute_difference_in_changes_between_members_as_percent_of_their_mean_size": 14.8}}}, {"quantity": "the mean static electronic polarisability, in Å³", "methods_and_checks": ["ωB97M-V without its VV10 term, in PySCF, with all electrons in x2c-TZVPPall and diffuse functions. The polarisability is the electronic part alone, from the dipole in small static fields. The check that follows covers only the members that are marked as within it. On 16 measured polarisabilities (of hydrides, halides, three metallocenes and OsO4), ωB97M-V is off by a mean of 0.31 Å³ (3.6%), which passes the limit of 6% that was set beforehand, as do its trends."], "members": [{"member": "B(OiPr)", "ωB97M-V": 9.13}, {"member": "BMe(OiPr)", "ωB97M-V": 11.5}, {"member": "BMe2(OiPr)", "ωB97M-V": 12.3}]}]}